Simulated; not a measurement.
{"formula": "Y2Au4AlSi3", "space_group": "P-4m2", "property": "optical response and colour of a metal", "method": {"name": "r²SCAN", "program": "dft", "known_error": "In our tests on 21 metals, its reflectance near 633 nm missed the measured one by 4 percentage points in the median, but by 19 to 28 in copper, TiN and AuAl₂, and in an earlier test by 38 in VN."}, "notes": ["The spectrum is that of independent particles, without local fields or spin–orbit coupling. The free electrons' damping isn't calculated, but taken as 0.1 eV. The transitions between bands are smeared by 0.1 eV, and their lifetimes, which would smooth peaks and dips, are left out.", "A reflectance is a flat surface's at normal incidence, and the colour is that of its mirror reflection in daylight. They and ε are means over polarisations. The film is free-standing and has that mean ε, and the sunlight is AM1.5G. The sphere is far smaller than the wavelength, and a value for a range is a mean over photon energy. The dip is the lowest clear local minimum from 390 to 750 nm, and its place is only rough.", "r²SCAN puts the filled d bands of Au too high, so any transitions from them begin too low, in a true metal by some tenths of an eV.", "The lowest plasmon is taken as the first energy at which ε₁ rises through zero with an ε₂ under 2, or under 5 if that zero is sharp. The strongest peak of energy loss can lie far higher. Over 8 eV ε₁ often grazes zero, so the plasmon can be many eV wide, and another zero could have counted. Its energy hasn't been tested against measurement."], "values": {"unscreened_plasma_energy_of_free_electrons_eV": 4.02, "least_unscreened_plasma_energy_over_polarisations_eV": 3.0, "polarisation_of_plasmon_and_onset": "across c", "lowest_plasmon_eV": 14.99, "interband_onset_eV": null, "reflectance_percent": {"450 nm": 50, "550 nm": 49, "633 nm": 50, "650 nm": 49}, "permittivity_at_633_nm": {"ε1": 7.0, "ε2": 21}, "dip_in_reflectance": {"wavelength_nm": 720, "reflectance_percent": 46}, "interband_ε2": {"0.5 eV": 33, "0.75 eV": 29, "1 eV": 31, "1.25 eV": 18, "1.5 eV": 17, "2 eV": 20, "3 eV": 16, "5 eV": 8.0}, "colour_CIELAB": {"L*": 76, "a*": 0, "b*": -1, "C*": 1}, "sunlight_absorbed_by_an_opaque_piece_percent": 47, "daylight_through_a_10_nm_film_percent": 23, "width_of_hyperbolic_range_eV": 0.0, "absorption_of_a_small_sphere_in_water_um2_per_um3": {"400 to 700 nm": 13, "700 to 1350 nm": 6.4}, "mean_interband_ε2_from_800_to_2500_nm": 25}, "structure": {"cell": {"a": 4.14, "c": 10.84}, "sites": [["Y", "2g", 0, 0.5, 0.2347], ["Au", "1a", 0, 0, 0], ["Au", "1b", 0.5, 0.5, 0], ["Au", "2g", 0, 0.5, 0.6389], ["Al", "1c", 0.5, 0.5, 0.5], ["Si", "1d", 0, 0, 0.5], ["Si", "2g", 0, 0.5, 0.8618]], "relaxed_in": "r²SCAN", "starting_structure": "a calculated one from the Alexandria database"}, "ground_state": {"method": "r²SCAN", "program": "dft", "energy_above_hull_meV_per_atom": 12, "magnetic_order": "none"}, "notes_on_the_results": {"notes": ["The free electrons' plasma energy is 4.02 eV (4.4 across c and 3.0 along c). The plasmon is given for light polarised across c, where the crystal conducts best. That polarisation's ε₁ first rises through zero at 1.28 eV, but with an ε₂ of 18 that is too damped to count as a plasmon. The lowest zero that is sharp, or has little loss, is the plasmon at 14.99 eV.", "For light polarised across c, the ε₂ of the transitions between bands is already over 1 at 0.3 eV, the lowest energy that is looked at, so no onset is given. A clear window, in which it stays under 1 just above the plasmon, is looked for only where the plasmon lies under 5 eV.", "At 633 nm, depending on the polarisation, it reflects 49% across c and 53% along c, a contrast of 4 points.", "The absorption of a small sphere of it in water has no strong, clear peak between 0.5 and 5 eV, but rises to 66 μm² per μm³ by 5 eV. The sphere's plasmon needs ε₁ near −3.5 and a small ε₂.", "From 3.24 eV to 3.84 eV, ε₁ is negative for one polarisation and positive for another, and that is the widest of several such stretches. But to count as hyperbolic it has to be larger in size than ε₂ in both, and no such range is 0.05 eV wide. Within that stretch it comes nearest at 3.60 eV, where ε is −1.7 + 13i across c and 1.4 + 13i along c."]}, "run_times": {"this_property": ["r²SCAN single point with independent-particle optics (10 atoms, 324 k-points, 162-point k-mesh for the optics, 123 bands, k·p interpolation between the k-points): 64 s on 4 vCPUs (AMD EPYC)."]}}